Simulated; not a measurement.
{"step": "Rh(cod)(Cp)* → Rh(Cp)* + cod*", "abbreviations": {"cod": "1,5-cyclooctadiene, C8H12", "Cp": "cyclopentadienyl, C5H5"}, "face": "Rh(211)", "about": "Part of a network of reactions for the thermal atomic layer deposition of Rh on itself. The slab was cut from the crystal at rev-vdW-DF2's lattice (a = 3.811 Å), and is 8.4 Å thick, with its lowest 50% of atoms held. It has (111) terraces three atoms wide, between (100) steps. In rev-vdW-DF2's tests of this slab with Cl, CO and an adatom, a finer k-mesh than the energies' moved an energy of adsorption by up to 0.02 eV (1.3%), a wider cell (where the site was the same) by 0.006 eV (0.4%), and more held layers by 0.03 eV (1.7%), where the percentages are of those energies' mean size. The clean slab has no moment in rev-vdW-DF2, but r²SCAN+rVV10 has a magnetic state that is 2 meV an atom lower, which isn't used.", "method": "Plane-wave PAW DFT in our DFT code. rev-vdW-DF2 made the structures and vibrations, from starts that learned potentials proposed, and r²SCAN+rVV10, optB88-vdW and RPBE are single points on those structures. optB88-vdW is close kin to rev-vdW-DF2, so their agreement shows little, and RPBE has no dispersion, so it binds large fragments too weakly. A star marks what is adsorbed. Each fragment is alone in its cell on a clean face, where a film that grows is crowded and rough. Energies are electronic, with no zero-point energy unless they say so. The slab is Rh120, with its lowest 60 atoms held, in a cell of 1.78 nm² by 27.5 Å, with a dipole correction. Its k-mesh is 2×2 shifted for structures and 2×2 shifted for energies, which are extrapolated from a Gaussian smearing of 0.2 eV. Each energy had a search for lower electronic states. rev-vdW-DF2's also tested for a magnet, and the other methods have spin only where it found one. Wavenumbers are with the slab held still, so by the reduced mass the stretch of a bond to one of its atoms is too low, by up to about half where that atom is much the lighter. Reactants and products are each at their lowest found, and apart, from runs that aren't among those timed here. For a metal complex that any cycle doses, a whole silane, H2, O2, O3 and N2O, that is only among the forms in which it lands from the gas. Free molecules and solids were relaxed in rev-vdW-DF2 too, in cells and meshes of their own, and each method has one cutoff for them and the slab. Atoms count as bonded within 1.22 times the sum of their covalent radii plus 0.1 Å, and hollows of different stacking aren't told apart.", "search": "The learned potential PET-MAD began 32 scans, and refined the lowest, which it also tried at 24 other places. Another learned potential climbed from 32 copies of the lowest tops. DFT tried 2 of the lowest paths, and a lower one may exist. Moves between sites and conformers are taken to be faster than the step. One calculator jumped between all these structures, which is the likely cause of any warning on its trajectory's energy.", "known_errors": ["Against 15 barriers of small molecules on Ru, Rh, Ir and NiAl, derived from measurements (three are those of functionals that match molecular beams, one of them RPBE), the mean absolute error was 0.41 eV (46% of the mean size) in rev-vdW-DF2, 0.50 (55%) in r²SCAN+rVV10, 0.35 (39%) in optB88-vdW and 0.16 (18%) in RPBE. On average rev-vdW-DF2 put the 7 from the gas 0.56 eV (77%) too low, the 5 splittings on the surface 0.29 eV (31%) too low and the 3 recombinations 0.28 eV (22%) too high. In rev-vdW-DF2, 29 differences between them of over 0.2 eV (0.87 on average) were 58% off, and 86% had the right sign. So rev-vdW-DF2 missed our pass mark (0.2 eV and 25%, with differences under 50% off and 85% right in sign). RPBE met it. Trends between faces are barely tested. No measured case had a halogen, a precursor or a large ligand, or was on Mo or a silicide.", "In all 26 whole reactions that were checked against tabulated enthalpies (of metal halides, carbonyls and RuO₄), all four methods put the way from the gaseous precursor to the film too far uphill, by a mean 1.6 to 1.9 eV a molecule (47% to 57% of the mean size). Their spread doesn't show this error, and how it's shared among the steps is unknown.", "A random 162 steps were searched again on PET-MAD alone, about three times as hard and from another seed. In rev-vdW-DF2 its top was over 0.1 eV lower (about 14% of a typical barrier) in 24, and that much higher in 11. Only 10 of the lower ones were converged saddles that lead to the products, and those were at most 0.5 eV lower.", "As a test of the program alone, VASP made r²SCAN+rVV10 single points on the same structures for 1099 steps of smaller fragments without spin. Its barriers differed from our DFT code's by a mean 0.004 eV (0.6% of their mean size), and by at most 0.03."], "outcome": "The top is a saddle that was converged on DFT's forces, with a negative curvature along its mode. DFT relaxations from its two sides gave the structures before and after it. Those could stop at 0.05 eV/Å, so either may be a shelf and no true minimum. It's the highest point of a path of several stages, not all of which DFT followed. The reactants are still whole on both sides of this saddle, so it only changes how they're bound. A further search went on from there towards the products, and its top lies 0.11 eV lower in rev-vdW-DF2, though that is no converged saddle.", "top_above_the_free_molecule_eV": {"rev-vdW-DF2": -2.71, "r²SCAN+rVV10": -3.29, "optB88-vdW": -2.7, "RPBE": 0.39, "range": "3.68 eV, 162% of their mean size (0.59 eV without RPBE)", "signs": "differ, but only by RPBE's"}, "reaction_energy_eV": {"rev-vdW-DF2": -1.55, "r²SCAN+rVV10": -1.62, "optB88-vdW": -1.61, "RPBE": -2.24, "range": "0.69 eV, 39% of their mean size (0.07 eV without RPBE)", "signs": "agree"}, "in_rev-vdW-DF2": {"apart": {"Rh(cod)(Cp)*": "Rh to 5 Rh; C to 1 Rh (×5)", "Rh(Cp)*": "Rh to 5 Rh; C to 1 Rh (×4)", "cod*": "C to 1 Rh (×4)"}, "along_the_path": {"before": {"eV_against_the_top_on_the_structures_mesh": -0.39, "parting_Rh1–C12_Å": 2.21, "bonded": "Rh to 5 Rh; C to 1 Rh (×5); H to 1 Rh"}, "top": {"eV_against_the_top_on_the_structures_mesh": 0.0, "parting_Rh1–C12_Å": 2.2, "bonded": "Rh to 5 Rh; C to 1 Rh (×5); H to 1 Rh"}, "after": {"eV_against_the_top_on_the_structures_mesh": -0.11, "parting_Rh1–C12_Å": 2.19, "bonded": "Rh to 5 Rh; C to 1 Rh (×5); H to 1 Rh"}}, "at_the_top": {"bonds_to_the_slab_Å": {"Rh1–Rh(s)": [2.63, 2.64, 2.73, 2.74, 2.76], "C14–Rh(s)": [2.13], "H18–Rh(s)": [1.92], "C22–Rh(s)": [2.22], "C24–Rh(s)": [2.05], "C26–Rh(s)": [2.24], "C30–Rh(s)": [2.13]}, "own_bonds_Å": {"C2–C4": 1.35, "C4–C6": 1.5, "C6–C9": 1.55, "Rh1–C12": 2.2, "C9–C12": 1.54, "C12–C14": 1.47, "C14–C16": 1.51, "C16–H18": 1.15, "C2–C19": 1.49, "C16–C19": 1.54, "C22–C24": 1.48, "C24–C26": 1.47, "Rh1–C28": 2.12, "C26–C28": 1.47, "C22–C30": 1.48, "C28–C30": 1.49}, "bader_charge_e": -0.19, "bader_charges_e": {"Rh1": 0.19, "C2": -0.05, "C4": -0.08, "C6": 0.04, "C9": 0.04, "C12": -0.09, "C14": -0.1, "C16": 0.02, "C19": 0.05, "C22": -0.09, "C24": -0.1, "C26": -0.1, "C28": -0.09, "C30": -0.09}, "work_function_eV": {"clean": 5.14, "with_it": 4.2}, "d_band_centre_of_the_bonded_atoms_when_clean_eV": -1.75, "largest_move_of_a_slab_atom_Å": 0.18, "wavenumbers_cm-1": "46i 60 78 94 115 128 134 149 165 177 188 210 231 258 285 293 318 327 344 350 428 473 490 513 548 612 628 659 700 723 728 741 749 767 772 804 833 838 860 877 883 903 926 936 948 954 965 978 1006 1016 1024 1036 1064 1115 1156 1170 1173 1181 1204 1215 1219 1221 1247 1269 1280 1288 1301 1320 1329 1334 1372 1422 1429 1433 1452 1614 2398 2857 2874 2887 2903 2918 2919 2935 2938 2941 2947 2955 2964 2966 2981 3028 3037", "structure_Å": "Rh1 0.00 0.00 0.92; C2 1.14 -3.01 2.23; H3 1.48 -3.57 1.35; C4 1.68 -1.80 2.47; H5 2.50 -1.46 1.82; C6 1.34 -0.92 3.64; H7 1.82 0.06 3.49; H8 1.79 -1.33 4.57; C9 -0.18 -0.72 3.88; H10 -0.32 0.27 4.35; H11 -0.55 -1.45 4.61; C12 -1.11 -0.77 2.65; H13 -1.88 0.00 2.76; C14 -1.77 -2.01 2.21; H15 -2.87 -1.92 2.23; C16 -1.35 -3.39 2.66; H17 -2.02 -3.70 3.49; H18 -1.66 -4.19 1.89; C19 0.10 -3.65 3.09; H20 0.25 -4.75 3.08; H21 0.23 -3.33 4.14; C22 -0.46 4.23 1.00; H23 -0.18 5.27 1.23; C24 -1.76 3.75 1.54; H25 -2.31 4.39 2.24; C26 -1.60 2.32 1.82; H27 -2.22 1.88 2.61; C28 -0.18 1.96 1.69; H29 0.31 1.45 2.55; C30 0.55 3.17 1.21; H31 1.44 3.43 1.80; Rh(s) -0.21 1.46 -1.40; Rh(s) 0.32 -1.20 -1.40; Rh(s) 2.20 0.57 -0.66; Rh(s) -2.37 1.09 0.11; Rh(s) -1.87 -1.68 0.10; Rh(s) -1.35 -4.28 0.00; Rh(s) -0.77 4.15 -1.20; Rh(s) -3.07 3.67 -0.02; Rh(s) 1.64 3.19 -0.62"}}, "notes": ["Whatever has over nine atoms other than H is in a wider cell than the rest. Each energy is taken against its own cell's clean slab.", "In RPBE the reactant lies above the free molecule at this structure, so that method's rates here mean little."], "doubts": ["Some of these results are doubtful; see the notes after them."], "notes_on_the_results": {"doubts": ["Rh(cod)(Cp)* has a ring that lies on the slab, and holds its Rh by only one carbon, so it's well on the way to splitting.", "Rh(Cp)* has a ring that lies on the slab, and holds its Rh by only one carbon, so it's well on the way to splitting."]}, "run_times": ["a search for a fragment's poses with the learned potential PET-MAD (151 atoms): 1,930 s on 16 vCPUs (Intel Xeon).", "a search for a step's saddles with the learned potential PET-MAD, 2 runs (151 atoms): 3,050 to 3,404 s each on 16 vCPUs (AMD EPYC).", "rev-vdW-DF2 search for a saddle and its ends in our DFT code, with the learned potential PET-MAD choosing the steps, 2 runs (151 atoms): 7,797 to 8,949 s each on 16 vCPUs (AMD EPYC, Intel Xeon).", "rev-vdW-DF2 relaxation of a slab in our DFT code (120 atoms): 124 s on 16 vCPUs (AMD EPYC).", "rev-vdW-DF2 single point on a slab in our DFT code, with a search for lower electronic states, 3 runs (120 to 151 atoms): 92 to 717 s each on 16 vCPUs (AMD EPYC).", "r²SCAN+rVV10 single point on a slab in our DFT code, with a search for lower electronic states, 2 runs (120 to 151 atoms): 231 to 545 s each on 16 vCPUs (AMD EPYC, Intel Xeon).", "optB88-vdW single point on a slab in our DFT code, with a search for lower electronic states, 2 runs (120 to 151 atoms): 110 to 150 s each on 16 vCPUs (AMD EPYC).", "RPBE single point on a slab in our DFT code, with a search for lower electronic states, 2 runs (120 to 151 atoms): 76 to 151 s each on 16 vCPUs (AMD EPYC, Intel Xeon).", "searches for saddles and their ends with a learned potential, and not DFT (151 atoms): 17 s on one shared H100.", "rev-vdW-DF2 force constants of an adsorbate by finite differences in our DFT code, 6 runs (151 atoms): 1,793 to 3,086 s each on 16 vCPUs (AMD EPYC, Intel Xeon)."]}